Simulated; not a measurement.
{"formula": "Mn0.25Ta0.75CoGe", "space_group": "Pnma", "property": "random alloy", "of": {"alloy": "Mn1-xTaxCoGe", "x": 0.75}, "method": {"name": "r²SCAN on a special quasirandom cell of 60 atoms, at 0 K and without the entropy of mixing", "program": "The DFT code, and icet 4.0 for the arrangement", "known_error": "We have no test on such alloys, and in our tests on eight alloys of two metals, the mixing energy missed the measured or fitted one by 17 meV per atom on average, and by 48 in Cu–Au."}, "notes": ["The cell's spins were started in the ferromagnetic order that was found for MnCoGe. No other start was tried, so a lower state may exist, and a real alloy's spins may be disordered. The mixing energy is taken from each end member's own lowest state, which for TaCoGe has no moments.", "In our tests on metals, r²SCAN made strong magnets' moments 14% too large on average, and gave moments to many that have no magnetic order, which can also shift a mixing energy.", "r²SCAN puts the magnetic metals Cr, Fe and Co too low in energy beside many of their compounds, so one that has been made can seem unstable, most of all where that element is among its competing phases. In our tests, the formation energies of CoSb, Co₂P, Zr₂Co, HfCo₂, FeGe, FeSi and Cr₃Si lay about 0.1 to 0.2 eV per atom above measured ones, but those of Pt's alloys with Cr or Fe (CrPt₃, FePt, FePt₃ and Fe₃Pt) lay about as far below."], "structure": {"cell": {"a": 6.197, "b": 3.802, "c": 7.008}, "sites": [[{"Mn": 0.25, "Ta": 0.75}, "4c", 0.0151, 0.25, 0.1899], ["Co", "4c", 0.1456, 0.25, 0.5633], ["Ge", "4c", 0.2697, 0.25, 0.8848]], "relaxed_in": "r²SCAN", "starting_structure": "one between the relaxed MnCoGe and TaCoGe, both begun in the structure of MnCoGe, which is a calculated one from the Materials Project"}, "values": {"mixing_energy_meV_per_atom": 33.2, "interaction_parameter_eV_per_shared_site": 0.532, "formation_energy_eV_per_atom": -0.294, "net_spin_moment_μB_per_atom": 0.45, "mean_sizes_of_spin_moments_in_atomic_spheres_μB": {"Mn": 3.7, "Co": 0.74}, "density_g_per_cm3": 11.3, "volume_Å3_per_atom": 13.76, "volume_above_vegards_law_percent": 1.4}, "ground_state": {"method": "r²SCAN", "program": "dft", "energy_above_hull_meV_per_atom": 122}, "notes_on_the_results": {"notes": ["Among measured and predicted phases the hull is of TaCoGe (F-43m) and MnCoGe (Ima2), and lies 89 meV per atom below the end members in this structure, from which the mixing energy is taken.", "The mixing energy takes the end members on the cell's own k-points, and would be 33.2 meV per atom with them on their usual meshes. In our tests on small cells of metals, the k-points left errors of up to 4 meV per atom in the mixing energy.", "Of its spins, 3 of the 20 on Co ended against the net moment, and 3 of the 20 on Co had turned over.", "The structure is the supercell's average, in MnCoGe's symmetry, and the atoms lie up to 0.11 Å from its sites. A learned potential took the relaxation's first steps, and DFT finished it.", "The formation energy is relative to bcc Ta, antiferromagnetic δ-Mn (lower in r²SCAN than its usual form), ferromagnetic fcc Co (lower in r²SCAN than its usual form) and diamond Ge."]}, "run_times": {"this_property": ["r²SCAN single point, 14 runs (spin-polarised): from 12 s (12 atoms, 60 k-points) to 1.9 min (24 atoms, 288 k-points) on 4 vCPUs, summing to 12 min.", "r²SCAN relaxation, 2 runs (12 atoms, 240 k-points, spin-polarised): 68 s (8 steps) and 1.8 min (6 steps) on 4 vCPUs (Intel Xeon).", "r²SCAN relaxation, 2 runs (24 atoms, 120 k-points, spin-polarised, 7 steps): 5 s each on one H100 GPU.", "r²SCAN single point, 5 runs (spin-polarised, light settings): from 1.7 min (12 atoms, 280 k-points) to 5.8 min (24 atoms, 160 k-points) on 4 vCPUs, summing to 15 min.", "r²SCAN single point, 2 runs (spin-polarised, light settings): 71 s (12 atoms, 280 k-points) and 3.3 min (24 atoms, 160 k-points) on 16 vCPUs (AMD EPYC).", "r²SCAN single point, with its SCF unconverged (12 atoms, 280 k-points, spin-polarised, light settings): 3.5 min on 4 vCPUs (AMD EPYC 9R45).", "r²SCAN single point with band energies, 2 runs (12 atoms, 540 k-points, spin-polarised): 18 s (bands at 7 k-points) and 26 s (bands at 256 k-points) on 16 vCPUs (AMD EPYC).", "r²SCAN single point with band energies (12 atoms, 540 k-points, bands at 9 k-points, spin-polarised): 36 s on 4 vCPUs (AMD EPYC 9R45).", "The learned potential PET-OMat, first guess at the structure, which DFT may not use (12 atoms): 13 s on 4 vCPUs (AMD EPYC).", "r²SCAN single point, 5 runs (12 atoms): from 20 s (280 k-points, light settings) to 34 s (540 k-points) on 4 vCPUs (Intel Xeon), summing to 2.1 min.", "r²SCAN single point, 11 runs: from 13 s (12 atoms, 280 k-points, spin-polarised, light settings) to 17 min (60 atoms, 120 k-points, spin-polarised) on 16 vCPUs, summing to 23 min.", "r²SCAN relaxation, 4 runs: from 8 s (12 atoms, 224 k-points, 6 steps) to 14 min (60 atoms, 48 k-points, spin-polarised, 6 steps) on 16 vCPUs, summing to 15 min.", "r²SCAN relaxation (12 atoms, 90 k-points, 2 steps): 10 s on 4 vCPUs (Intel Xeon).", "r²SCAN single point with band energies, 2 runs (12 atoms, 280 k-points): 10 s (bands at 246 k-points) and 19 s (bands at 741 k-points) on 16 vCPUs.", "r²SCAN single point with band energies, 2 runs (12 atoms, 280 k-points): 27 s (bands at 10 k-points) and 42 s (bands at 21 k-points) on 4 vCPUs (Intel Xeon).", "The learned potential PET-OMat, relaxations of the shaken end members, with the choice of their supercell (60 atoms): 21 s on 4 vCPUs (AMD EPYC).", "icet and the learned potential PET-OMat, search for a special quasirandom structure, and its relaxation to start DFT from (60 atoms): 23 s on 4 vCPUs (AMD EPYC).", "Together these used 14 vCPU-hours and 10 s of an H100.", "Its runs, timed or not, include those on its pure end members."]}}